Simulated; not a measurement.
{"material": "amorphous Si₀.₉Ti₀.₁O₁.₇₁N₀.₁₉ on GaN", "family": "amorphous insulators on GaN and silicon carbide", "design": {"channel": "GaN", "host": "Si", "guest": "Ti", "share": 0.1, "nitrogen": 0.1}, "what": "one periodic stack of amorphous Si₀.₉Ti₀.₁O₁.₇₁N₀.₁₉ and GaN(0001), with two interfaces", "formula": "Ga120Ti4H18N128O79Si37", "method": "Quenched from the melt with the learned potential PET-MAD, and partly relaxed in r²SCAN with the channel's inner planes held. The barriers use this stack's line-up, HSE06 edges for the channel, and dielectric-dependent PBE0 edges for the vibrating glass. The channel is two mirrored halves, whose backs are capped with hydrogen and face each other across a gap.", "check_against_measurements": {"summary": "Barriers for holes were compared with 18 photoemission values from three groups, mostly of simple oxides on GaN. A change of insulator within one group's values was 0.63 eV off, against 1.03 eV for predicting no change, but among the metal oxides alone it was hardly better than predicting no change. Barriers for electrons failed the same check (1.6 eV off, no better than no change), and oxynitrides, the interface's own dipole and the other properties are unchecked.", "properties": {"barrier for holes": {"bar": "missed, with an error in a change of 0.63 eV, where 0.5 was allowed and predicting no change gives 1.03", "least_change_taken_as_resolved": "0.65 eV"}}, "failed": {"barrier for electrons": "an error in a change of 1.63 eV, against a bar of 0.50 and 1.60 for predicting no change"}}, "known_limit": "Against 12 measured cases on GaN and SiC, ten of this method's conduction edges were within about 0.8 eV, as often high as low. MgO's was about 3 eV too low, and that of an oxide of Al and Ti 1.5 eV too high. So a change in the barrier for electrons between insulators was no better than predicting none.", "caveats": ["By our own rule, a cell is partly crystallised if its cations' strongest Bragg peak is over half a perfect crystal's. Glassy ones have 0.15 to 0.4 of it, and some lie between.", "The hybrid's gaps of these glasses can miss those of real films by about 2 eV either way. Silica's is 9.9 eV against a measured 8.9 (Afanas'ev and Stesmans, 2000), and MgO's barriers on GaN are 2.3 eV for holes and 0.1 for electrons, against a measured 1.2 and 2.8 (Supardan and colleagues, 2019)."], "against_photoemission": "This very pair wasn't compared. In the check's SiO₂ on GaN, the barrier for holes is within 0.1 eV of the median of 2 series of measurements (whose values span 1.2 eV). Nitrogen moves the valence edge, and this design may miss by another amount.", "quench_ps": 13.8, "partly_crystallised": false, "strongest_bragg_peak_of_the_cations": 0.19, "barriers_ev": {"electrons": 3.076, "holes": 1.167}, "r2scan_gap_at_one_k_point_ev": 0.668, "largest_force_left_ev_angstrom": 0.087, "structure_from_learned_potential": {"lattice_angstrom": [[9.567, 5.524, 0.0], [-9.567, 5.524, 0.0], [0.0, 0.0, 47.156]], "sites_fractional": [["Ga", 0.0001, 0.5023, 0.5957], ["Ga", 0.1661, 0.8323, 0.5951], ["Ga", 0.0055, 0.0135, 0.5969], ["Ga", 0.1644, 0.3423, 0.5936], ["Ga", 0.3346, 0.6722, 0.5919], ["Ga", 0.31, 0.1556, 0.596], ["Ga", 0.4952, 0.5049, 0.5961], ["Ga", 0.6671, 0.8325, 0.5913], ["Ga", 0.4952, 0.9982, 0.5971], ["Ga", 0.6642, 0.3334, 0.5896], ["Ga", 0.8307, 0.6645, 0.5974], ["Ga", 0.8386, 0.1605, 0.5956], ["N", 0.1649, 0.6659, 0.5802], ["N", 0.3317, 0.0039, 0.5817], ["N", 0.1622, 0.1763, 0.5795], ["N", 0.335, 0.5053, 0.5801], ["N", 0.5017, 0.84, 0.5797], ["N", 0.4901, 0.3291, 0.5863], ["N", 0.6651, 0.6591, 0.5811], ["N", 0.8349, 0.996, 0.5795], ["N", 0.6674, 0.165, 0.5844], ["N", 0.8307, 0.4993, 0.5809], ["N", 0.998, 0.8369, 0.5843], ["N", 0.9938, 0.3341, 0.5814], ["Ga", 0.1663, 0.6665, 0.5394], ["Ga", 0.3332, 0.0001, 0.5403], ["Ga", 0.1652, 0.1673, 0.5391], ["Ga", 0.3335, 0.5006, 0.5392], ["Ga", 0.5002, 0.8345, 0.5391], ["Ga", 0.4969, 0.3329, 0.54], ["Ga", 0.667, 0.6652, 0.5399], ["Ga", 0.8346, 0.9996, 0.5391], ["Ga", 0.6669, 0.1641, 0.5402], ["Ga", 0.8351, 0.5019, 0.5395], ["Ga", 0.9995, 0.8343, 0.5413], ["Ga", 0.9991, 0.3337, 0.5401], ["N", 0.0, 0.5, 0.5263], ["N", 0.1667, 0.8333, 0.5263], ["N", 0.0, 0.0, 0.5263], ["N", 0.1667, 0.3333, 0.5263], ["N", 0.3333, 0.6667, 0.5263], ["N", 0.3333, 0.1667, 0.5263], ["N", 0.5, 0.5, 0.5263], ["N", 0.6667, 0.8333, 0.5263], ["N", 0.5, 0.0, 0.5263], ["N", 0.6667, 0.3333, 0.5263], ["N", 0.8333, 0.6667, 0.5263], ["N", 0.8333, 0.1667, 0.5263], ["Ga", 0.0, 0.5, 0.4848], ["Ga", 0.1667, 0.8333, 0.4848], ["Ga", 0.0, 0.0, 0.4848], ["Ga", 0.1667, 0.3333, 0.4848], ["Ga", 0.3333, 0.6667, 0.4848], ["Ga", 0.3333, 0.1667, 0.4848], ["Ga", 0.5, 0.5, 0.4848], ["Ga", 0.6667, 0.8333, 0.4848], ["Ga", 0.5, 0.0, 0.4848], ["Ga", 0.6667, 0.3333, 0.4848], ["Ga", 0.8333, 0.6667, 0.4848], ["Ga", 0.8333, 0.1667, 0.4848], ["N", 0.1667, 0.6667, 0.4713], ["N", 0.3333, 1.0, 0.4713], ["N", 0.1667, 0.1667, 0.4713], ["N", 0.3333, 0.5, 0.4713], ["N", 0.5, 0.8333, 0.4713], ["N", 0.5, 0.3333, 0.4713], ["N", 0.6667, 0.6667, 0.4713], ["N", 0.8333, 1.0, 0.4713], ["N", 0.6667, 0.1667, 0.4713], ["N", 0.8333, 0.5, 0.4713], ["N", 0.0, 0.8333, 0.4713], ["N", 1.0, 0.3333, 0.4713], ["Ga", 0.1667, 0.6667, 0.4298], ["Ga", 0.3333, 1.0, 0.4298], ["Ga", 0.1667, 0.1667, 0.4298], ["Ga", 0.3333, 0.5, 0.4298], ["Ga", 0.5, 0.8333, 0.4298], ["Ga", 0.5, 0.3333, 0.4298], ["Ga", 0.6667, 0.6667, 0.4298], ["Ga", 0.8333, 1.0, 0.4298], ["Ga", 0.6667, 0.1667, 0.4298], ["Ga", 0.8333, 0.5, 0.4298], ["Ga", 0.0, 0.8333, 0.4298], ["Ga", 1.0, 0.3333, 0.4298], ["N", 0.0, 0.5, 0.4162], ["N", 0.1667, 0.8333, 0.4162], ["N", 0.0, 0.0, 0.4162], ["N", 0.1667, 0.3333, 0.4162], ["N", 0.3333, 0.6667, 0.4162], ["N", 0.3333, 0.1667, 0.4162], ["N", 0.5, 0.5, 0.4162], ["N", 0.6667, 0.8333, 0.4162], ["N", 0.5, 0.0, 0.4162], ["N", 0.6667, 0.3333, 0.4162], ["N", 0.8333, 0.6667, 0.4162], ["N", 0.8333, 0.1667, 0.4162], ["Ga", 0.0, 0.5, 0.3747], ["Ga", 0.1667, 0.8333, 0.3747], ["Ga", 0.0, 0.0, 0.3747], ["Ga", 0.1667, 0.3333, 0.3747], ["Ga", 0.3333, 0.6667, 0.3747], ["Ga", 0.3333, 0.1667, 0.3747], ["Ga", 0.5, 0.5, 0.3747], ["Ga", 0.6667, 0.8333, 0.3747], ["Ga", 0.5, 0.0, 0.3747], ["Ga", 0.6667, 0.3333, 0.3747], ["Ga", 0.8333, 0.6667, 0.3747], ["Ga", 0.8333, 0.1667, 0.3747], ["N", 0.1667, 0.6667, 0.3611], ["N", 0.3333, 1.0, 0.3611], ["N", 0.1667, 0.1667, 0.3611], ["N", 0.3333, 0.5, 0.3611], ["N", 0.5, 0.8333, 0.3611], ["N", 0.5, 0.3333, 0.3611], ["N", 0.6667, 0.6667, 0.3611], ["N", 0.8333, 1.0, 0.3611], ["N", 0.6667, 0.1667, 0.3611], ["N", 0.8333, 0.5, 0.3611], ["N", 0.0, 0.8333, 0.3611], ["N", 1.0, 0.3333, 0.3611], ["H", 0.3333, 1.0, 0.3395], ["H", 0.1667, 0.1667, 0.3395], ["H", 0.3333, 0.5, 0.3395], ["H", 0.5, 0.8333, 0.3395], ["H", 0.6667, 0.6667, 0.3395], ["H", 0.6667, 0.1667, 0.3395], ["H", 0.8333, 0.5, 0.3395], ["H", 0.0, 0.8333, 0.3395], ["H", 1.0, 0.3333, 0.3395], ["Ga", 0.0001, 0.5125, 0.9952], ["Ga", 0.1636, 0.843, 0.998], ["Ga", 0.0175, 0.0018, 0.9989], ["Ga", 0.1647, 0.3415, 0.0006], ["Ga", 0.3373, 0.6687, 0.9996], ["Ga", 0.3163, 0.1496, 0.9975], ["Ga", 0.4923, 0.4903, 0.0016], ["Ga", 0.6689, 0.8349, 0.0055], ["Ga", 0.5055, 0.0056, 0.0006], ["Ga", 0.6881, 0.3416, 0.0012], ["Ga", 0.8358, 0.6745, 0.0022], ["Ga", 0.843, 0.1718, 0.9991], ["N", 0.1732, 0.6763, 0.0119], ["N", 0.3366, 0.9996, 0.0134], ["N", 0.1694, 0.1776, 0.014], ["N", 0.3351, 0.5018, 0.0151], ["N", 0.5037, 0.8374, 0.0135], ["N", 0.5014, 0.3242, 0.0104], ["N", 0.6594, 0.6623, 0.0131], ["N", 0.8426, 0.9997, 0.0114], ["N", 0.6734, 0.1672, 0.014], ["N", 0.839, 0.5143, 0.0154], ["N", 0.0011, 0.8348, 0.0158], ["N", 0.0018, 0.3432, 0.0135], ["Ga", 0.1663, 0.6675, 0.0537], ["Ga", 0.333, 0.9995, 0.0547], ["Ga", 0.1676, 0.1688, 0.055], ["Ga", 0.3327, 0.4998, 0.0556], ["Ga", 0.4985, 0.8334, 0.0555], ["Ga", 0.4999, 0.3306, 0.054], ["Ga", 0.6659, 0.6648, 0.0557], ["Ga", 0.8369, 0.0022, 0.0548], ["Ga", 0.6678, 0.1667, 0.0551], ["Ga", 0.8356, 0.5019, 0.0556], ["Ga", 0.0011, 0.8336, 0.0559], ["Ga", 0.0006, 0.336, 0.0544], ["N", 0.0, 0.5, 0.0686], ["N", 0.1667, 0.8333, 0.0686], ["N", 0.0, 0.0, 0.0686], ["N", 0.1667, 0.3333, 0.0686], ["N", 0.3333, 0.6667, 0.0686], ["N", 0.3333, 0.1667, 0.0686], ["N", 0.5, 0.5, 0.0686], ["N", 0.6667, 0.8333, 0.0686], ["N", 0.5, 0.0, 0.0686], ["N", 0.6667, 0.3333, 0.0686], ["N", 0.8333, 0.6667, 0.0686], ["N", 0.8333, 0.1667, 0.0686], ["Ga", 0.0, 0.5, 0.1102], ["Ga", 0.1667, 0.8333, 0.1102], ["Ga", 0.0, 0.0, 0.1102], ["Ga", 0.1667, 0.3333, 0.1102], ["Ga", 0.3333, 0.6667, 0.1102], ["Ga", 0.3333, 0.1667, 0.1102], ["Ga", 0.5, 0.5, 0.1102], ["Ga", 0.6667, 0.8333, 0.1102], ["Ga", 0.5, 0.0, 0.1102], ["Ga", 0.6667, 0.3333, 0.1102], ["Ga", 0.8333, 0.6667, 0.1102], ["Ga", 0.8333, 0.1667, 0.1102], ["N", 0.1667, 0.6667, 0.1237], ["N", 0.3333, 1.0, 0.1237], ["N", 0.1667, 0.1667, 0.1237], ["N", 0.3333, 0.5, 0.1237], ["N", 0.5, 0.8333, 0.1237], ["N", 0.5, 0.3333, 0.1237], ["N", 0.6667, 0.6667, 0.1237], ["N", 0.8333, 1.0, 0.1237], ["N", 0.6667, 0.1667, 0.1237], ["N", 0.8333, 0.5, 0.1237], ["N", 0.0, 0.8333, 0.1237], ["N", 1.0, 0.3333, 0.1237], ["Ga", 0.1667, 0.6667, 0.1652], ["Ga", 0.3333, 1.0, 0.1652], ["Ga", 0.1667, 0.1667, 0.1652], ["Ga", 0.3333, 0.5, 0.1652], ["Ga", 0.5, 0.8333, 0.1652], ["Ga", 0.5, 0.3333, 0.1652], ["Ga", 0.6667, 0.6667, 0.1652], ["Ga", 0.8333, 1.0, 0.1652], ["Ga", 0.6667, 0.1667, 0.1652], ["Ga", 0.8333, 0.5, 0.1652], ["Ga", 0.0, 0.8333, 0.1652], ["Ga", 1.0, 0.3333, 0.1652], ["N", 0.0, 0.5, 0.1788], ["N", 0.1667, 0.8333, 0.1788], ["N", 0.0, 0.0, 0.1788], ["N", 0.1667, 0.3333, 0.1788], ["N", 0.3333, 0.6667, 0.1788], ["N", 0.3333, 0.1667, 0.1788], ["N", 0.5, 0.5, 0.1788], ["N", 0.6667, 0.8333, 0.1788], ["N", 0.5, 0.0, 0.1788], ["N", 0.6667, 0.3333, 0.1788], ["N", 0.8333, 0.6667, 0.1788], ["N", 0.8333, 0.1667, 0.1788], ["Ga", 0.0, 0.5, 0.2203], ["Ga", 0.1667, 0.8333, 0.2203], ["Ga", 0.0, 0.0, 0.2203], ["Ga", 0.1667, 0.3333, 0.2203], ["Ga", 0.3333, 0.6667, 0.2203], ["Ga", 0.3333, 0.1667, 0.2203], ["Ga", 0.5, 0.5, 0.2203], ["Ga", 0.6667, 0.8333, 0.2203], ["Ga", 0.5, 0.0, 0.2203], ["Ga", 0.6667, 0.3333, 0.2203], ["Ga", 0.8333, 0.6667, 0.2203], ["Ga", 0.8333, 0.1667, 0.2203], ["N", 0.1667, 0.6667, 0.2339], ["N", 0.3333, 1.0, 0.2339], ["N", 0.1667, 0.1667, 0.2339], ["N", 0.3333, 0.5, 0.2339], ["N", 0.5, 0.8333, 0.2339], ["N", 0.5, 0.3333, 0.2339], ["N", 0.6667, 0.6667, 0.2339], ["N", 0.8333, 1.0, 0.2339], ["N", 0.6667, 0.1667, 0.2339], ["N", 0.8333, 0.5, 0.2339], ["N", 0.0, 0.8333, 0.2339], ["N", 1.0, 0.3333, 0.2339], ["H", 0.3333, 1.0, 0.2555], ["H", 0.1667, 0.1667, 0.2555], ["H", 0.3333, 0.5, 0.2555], ["H", 0.5, 0.8333, 0.2555], ["H", 0.6667, 0.6667, 0.2555], ["H", 0.6667, 0.1667, 0.2555], ["H", 0.8333, 0.5, 0.2555], ["H", 0.0, 0.8333, 0.2555], ["H", 1.0, 0.3333, 0.2555], ["Si", 0.5069, 0.3665, 0.9404], ["Si", 0.9359, 0.1047, 0.8315], ["O", 0.4255, 0.4065, 0.7589], ["O", 0.9351, 0.7957, 0.7206], ["O", 0.2157, 0.0827, 0.8582], ["O", 0.2834, 0.1477, 0.7338], ["O", 0.6003, 0.74, 0.8276], ["O", 0.925, 0.1653, 0.762], ["O", 0.3756, 0.7842, 0.9089], ["O", 0.7275, 0.5529, 0.7191], ["Si", 0.2442, 0.7995, 0.8977], ["Si", 0.6696, 0.8795, 0.8487], ["O", 0.9183, 0.9145, 0.9203], ["Si", 0.399, 0.4453, 0.8913], ["O", 0.0607, 0.4297, 0.7623], ["O", 0.4383, 0.0474, 0.7157], ["Si", 0.7651, 0.8371, 0.9056], ["O", 0.3889, 0.649, 0.9634], ["O", 0.0126, 0.7027, 0.6768], ["O", 0.6592, 0.8977, 0.914], ["O", 0.9855, 0.2462, 0.8129], ["Si", 0.4618, 0.9516, 0.74], ["O", 0.1939, 0.8946, 0.9155], ["N", 0.5457, 0.9046, 0.864], ["O", 0.8107, 0.6453, 0.8168], ["O", 0.7037, 0.7942, 0.721], ["O", 0.0154, 0.1477, 0.8621], ["Si", 0.5187, 0.7055, 0.6463], ["O", 0.9964, 0.7279, 0.7757], ["O", 0.066, 0.6221, 0.9602], ["O", 0.8311, 0.3748, 0.9732], ["Si", 0.368, 0.6935, 0.6981], ["O", 0.1983, 0.8173, 0.632], ["O", 0.754, 0.6958, 0.7652], ["O", 0.2744, 0.3346, 0.8716], ["N", 0.5244, 0.7354, 0.6804], ["O", 0.4017, 0.8126, 0.8155], ["Si", 0.5295, 0.9075, 0.9], ["O", 0.0212, 0.6064, 0.7284], ["N", 0.487, 0.8377, 0.7209], ["O", 0.7741, 0.4723, 0.7692], ["Si", 0.3352, 0.8316, 0.6465], ["O", 0.8865, 0.5991, 0.9198], ["O", 0.3227, 0.575, 0.8375], ["O", 0.3034, 0.2983, 0.6634], ["O", 0.0027, 0.5296, 0.6333], ["Si", 0.1776, 0.9267, 0.8499], ["O", 0.2428, 0.0561, 0.6805], ["O", 0.8648, 0.1661, 0.9603], ["Si", 0.475, 0.5825, 0.8369], ["O", 0.7588, 0.9547, 0.6755], ["O", 0.966, 0.4034, 0.9257], ["O", 0.6562, 0.7996, 0.6288], ["Si", 0.2943, 0.4351, 0.6543], ["O", 0.5152, 0.0087, 0.962], ["O", 0.1847, 0.8708, 0.7188], ["O", 0.0335, 0.1123, 0.6717], ["O", 0.2601, 0.6092, 0.7255], ["Si", 0.3592, 0.446, 0.785], ["Si", 0.0978, 0.5122, 0.7315], ["Si", 0.4624, 0.06, 0.7873], ["O", 0.4235, 0.4264, 0.9605], ["O", 0.4819, 0.0571, 0.822], ["Si", 0.3205, 0.4968, 0.9494], ["O", 0.1713, 0.08, 0.6279], ["O", 0.5552, 0.3034, 0.7349], ["N", 0.1539, 0.0032, 0.9702], ["Si", 0.832, 0.6303, 0.7833], ["O", 0.6952, 0.6775, 0.9183], ["N", 0.5936, 0.0747, 0.7644], ["Si", 0.8751, 0.3484, 0.6922], ["O", 0.8217, 0.6213, 0.6351], ["O", 0.6638, 0.4696, 0.951], ["O", 0.0266, 0.3991, 0.7059], ["O", 0.428, 0.1868, 0.7822], ["O", 0.5091, 0.0413, 0.907], ["O", 0.3543, 0.5906, 0.783], ["O", 0.7662, 0.0283, 0.8327], ["Si", 0.8822, 0.0965, 0.663], ["Si", 0.9203, 0.581, 0.6538], ["O", 0.7015, 0.2367, 0.9303], ["O", 0.4806, 0.3775, 0.9075], ["Si", 0.0134, 0.569, 0.9279], ["Si", 0.416, 0.2571, 0.7529], ["Si", 0.4294, 0.9171, 0.8422], ["O", 0.1996, 0.3163, 0.7846], ["O", 0.4564, 0.5347, 0.6366], ["Si", 0.5441, 0.1185, 0.9375], ["O", 0.8299, 0.4439, 0.6746], ["N", 0.3382, 0.9125, 0.7676], ["Si", 0.0437, 0.2925, 0.7802], ["O", 0.455, 0.4668, 0.8132], ["O", 0.7842, 0.3262, 0.7233], ["Ti", 0.1715, 0.7974, 0.7881], ["O", 0.1193, 0.6404, 0.9014], ["O", 0.018, 0.8167, 0.8601], ["N", 0.7722, 0.8392, 0.8693], ["O", 0.3388, 0.5047, 0.9154], ["Si", 0.7756, 0.7118, 0.731], ["O", 0.2879, 0.53, 0.6786], ["O", 0.3782, 0.7138, 0.6314], ["O", 0.1524, 0.6334, 0.8033], ["Si", 0.7143, 0.422, 0.7369], ["Si", 0.0374, 0.7404, 0.7102], ["Ti", 0.8751, 0.8036, 0.8398], ["Si", 0.2868, 0.0335, 0.7119], ["Si", 0.8475, 0.2894, 0.9464], ["O", 0.1642, 0.1397, 0.9095], ["Si", 0.7794, 0.6239, 0.9383], ["O", 0.8497, 0.725, 0.9649], ["O", 0.1748, 0.3861, 0.6308], ["O", 0.4706, 0.9777, 0.6359], ["Si", 0.1827, 0.1345, 0.6612], ["Ti", 0.7673, 0.1562, 0.7463], ["O", 0.1866, 0.916, 0.8158], ["Si", 0.1611, 0.1718, 0.8759], ["O", 0.8484, 0.2184, 0.673], ["O", 0.462, 0.205, 0.9472], ["N", 0.2867, 0.8739, 0.8636], ["O", 0.9523, 0.9702, 0.8206], ["Si", 0.6428, 0.8751, 0.7022], ["O", 0.7307, 0.0417, 0.7195], ["O", 0.5089, 0.558, 0.8689], ["O", 0.3047, 0.7783, 0.6786], ["Si", 0.3016, 0.648, 0.8095], ["O", 0.1726, 0.3848, 0.9623], ["O", 0.8958, 0.1093, 0.6284], ["Ti", 0.1028, 0.9797, 0.9305]]}, "structure_after_r2scan": {"lattice_angstrom": [[9.567, 5.524, 0.0], [-9.567, 5.524, 0.0], [0.0, 0.0, 47.156]], "sites_fractional": [["Ga", 0.0005, 0.501, 0.5956], ["Ga", 0.1664, 0.8325, 0.5959], ["Ga", 0.0013, 0.0138, 0.5983], ["Ga", 0.1667, 0.34, 0.5946], ["Ga", 0.3333, 0.6702, 0.592], ["Ga", 0.311, 0.1538, 0.5964], ["Ga", 0.4962, 0.5037, 0.596], ["Ga", 0.6664, 0.8309, 0.5907], ["Ga", 0.4949, 0.9957, 0.5976], ["Ga", 0.6658, 0.3326, 0.5905], ["Ga", 0.831, 0.6623, 0.5981], ["Ga", 0.8412, 0.157, 0.5961], ["N", 0.1646, 0.6656, 0.5802], ["N", 0.3327, 0.0024, 0.5818], ["N", 0.1611, 0.1729, 0.58], ["N", 0.3351, 0.504, 0.5802], ["N", 0.5003, 0.8378, 0.5796], ["N", 0.4912, 0.3281, 0.5857], ["N", 0.6662, 0.6577, 0.5811], ["N", 0.8326, 0.9945, 0.5789], ["N", 0.669, 0.1635, 0.585], ["N", 0.8316, 0.4982, 0.5809], ["N", 0.9976, 0.837, 0.5851], ["N", 0.9957, 0.3321, 0.582], ["Ga", 0.1662, 0.6667, 0.5396], ["Ga", 0.3332, 0.9999, 0.5406], ["Ga", 0.1648, 0.1669, 0.5397], ["Ga", 0.3332, 0.5003, 0.5395], ["Ga", 0.4999, 0.8344, 0.5392], ["Ga", 0.4967, 0.3325, 0.5405], ["Ga", 0.6673, 0.6647, 0.54], ["Ga", 0.8344, 0.9997, 0.5389], ["Ga", 0.6671, 0.1638, 0.5407], ["Ga", 0.835, 0.5018, 0.5397], ["Ga", 0.9993, 0.8347, 0.5419], ["Ga", 0.9995, 0.3334, 0.5405], ["N", 0.0, 0.5, 0.5263], ["N", 0.1667, 0.8333, 0.5263], ["N", 0.0, 0.0, 0.5263], ["N", 0.1667, 0.3333, 0.5263], ["N", 0.3333, 0.6667, 0.5263], ["N", 0.3333, 0.1667, 0.5263], ["N", 0.5, 0.5, 0.5263], ["N", 0.6667, 0.8333, 0.5263], ["N", 0.5, 0.0, 0.5263], ["N", 0.6667, 0.3333, 0.5263], ["N", 0.8333, 0.6667, 0.5263], ["N", 0.8333, 0.1667, 0.5263], ["Ga", 0.0, 0.5, 0.4848], ["Ga", 0.1667, 0.8333, 0.4848], ["Ga", 0.0, 0.0, 0.4848], ["Ga", 0.1667, 0.3333, 0.4848], ["Ga", 0.3333, 0.6667, 0.4848], ["Ga", 0.3333, 0.1667, 0.4848], ["Ga", 0.5, 0.5, 0.4848], ["Ga", 0.6667, 0.8333, 0.4848], ["Ga", 0.5, 0.0, 0.4848], ["Ga", 0.6667, 0.3333, 0.4848], ["Ga", 0.8333, 0.6667, 0.4848], ["Ga", 0.8333, 0.1667, 0.4848], ["N", 0.1667, 0.6667, 0.4713], ["N", 0.3333, 1.0, 0.4713], ["N", 0.1667, 0.1667, 0.4713], ["N", 0.3333, 0.5, 0.4713], ["N", 0.5, 0.8333, 0.4713], ["N", 0.5, 0.3333, 0.4713], ["N", 0.6667, 0.6667, 0.4713], ["N", 0.8333, 1.0, 0.4713], ["N", 0.6667, 0.1667, 0.4713], ["N", 0.8333, 0.5, 0.4713], ["N", 0.0, 0.8333, 0.4713], ["N", 1.0, 0.3333, 0.4713], ["Ga", 0.1667, 0.6667, 0.4298], ["Ga", 0.3333, 1.0, 0.4298], ["Ga", 0.1667, 0.1667, 0.4298], ["Ga", 0.3333, 0.5, 0.4298], ["Ga", 0.5, 0.8333, 0.4298], ["Ga", 0.5, 0.3333, 0.4298], ["Ga", 0.6667, 0.6667, 0.4298], ["Ga", 0.8333, 1.0, 0.4298], ["Ga", 0.6667, 0.1667, 0.4298], ["Ga", 0.8333, 0.5, 0.4298], ["Ga", 0.0, 0.8333, 0.4298], ["Ga", 1.0, 0.3333, 0.4298], ["N", 0.0, 0.5, 0.4162], ["N", 0.1667, 0.8333, 0.4162], ["N", 0.0, 0.0, 0.4162], ["N", 0.1667, 0.3333, 0.4162], ["N", 0.3333, 0.6667, 0.4162], ["N", 0.3333, 0.1667, 0.4162], ["N", 0.5, 0.5, 0.4162], ["N", 0.6667, 0.8333, 0.4162], ["N", 0.5, 0.0, 0.4162], ["N", 0.6667, 0.3333, 0.4162], ["N", 0.8333, 0.6667, 0.4162], ["N", 0.8333, 0.1667, 0.4162], ["Ga", 0.0, 0.5, 0.3747], ["Ga", 0.1667, 0.8333, 0.3747], ["Ga", 0.0, 0.0, 0.3747], ["Ga", 0.1667, 0.3333, 0.3747], ["Ga", 0.3333, 0.6667, 0.3747], ["Ga", 0.3333, 0.1667, 0.3747], ["Ga", 0.5, 0.5, 0.3747], ["Ga", 0.6667, 0.8333, 0.3747], ["Ga", 0.5, 0.0, 0.3747], ["Ga", 0.6667, 0.3333, 0.3747], ["Ga", 0.8333, 0.6667, 0.3747], ["Ga", 0.8333, 0.1667, 0.3747], ["N", 0.1667, 0.6667, 0.3611], ["N", 0.3333, 1.0, 0.3611], ["N", 0.1667, 0.1667, 0.3611], ["N", 0.3333, 0.5, 0.3611], ["N", 0.5, 0.8333, 0.3611], ["N", 0.5, 0.3333, 0.3611], ["N", 0.6667, 0.6667, 0.3611], ["N", 0.8333, 1.0, 0.3611], ["N", 0.6667, 0.1667, 0.3611], ["N", 0.8333, 0.5, 0.3611], ["N", 0.0, 0.8333, 0.3611], ["N", 1.0, 0.3333, 0.3611], ["H", 0.3333, 1.0, 0.3395], ["H", 0.1667, 0.1667, 0.3395], ["H", 0.3333, 0.5, 0.3395], ["H", 0.5, 0.8333, 0.3395], ["H", 0.6667, 0.6667, 0.3395], ["H", 0.6667, 0.1667, 0.3395], ["H", 0.8333, 0.5, 0.3395], ["H", 0.0, 0.8333, 0.3395], ["H", 1.0, 0.3333, 0.3395], ["Ga", 0.9988, 0.5087, 0.9947], ["Ga", 0.1627, 0.8425, 0.9977], ["Ga", 0.0166, 0.999, 0.9985], ["Ga", 0.1637, 0.3385, 0.0006], ["Ga", 0.336, 0.6661, 0.9992], ["Ga", 0.3147, 0.1465, 0.9968], ["Ga", 0.4914, 0.4881, 0.0014], ["Ga", 0.668, 0.8332, 0.0052], ["Ga", 0.5034, 0.0028, 0.0009], ["Ga", 0.6871, 0.3394, 0.0009], ["Ga", 0.8352, 0.6716, 0.0022], ["Ga", 0.8411, 0.1693, 0.9993], ["N", 0.172, 0.6746, 0.0115], ["N", 0.3354, 0.9983, 0.0136], ["N", 0.1688, 0.1747, 0.0138], ["N", 0.3343, 0.4995, 0.015], ["N", 0.5022, 0.8346, 0.0135], ["N", 0.5012, 0.323, 0.0104], ["N", 0.659, 0.6607, 0.0129], ["N", 0.8419, 0.9979, 0.0117], ["N", 0.6718, 0.165, 0.0141], ["N", 0.8388, 0.5113, 0.0153], ["N", 0.9996, 0.8327, 0.0159], ["N", 0.001, 0.341, 0.0134], ["Ga", 0.1662, 0.6676, 0.0533], ["Ga", 0.3326, 0.9995, 0.0547], ["Ga", 0.1675, 0.1686, 0.0548], ["Ga", 0.3326, 0.4997, 0.0555], ["Ga", 0.4983, 0.833, 0.0554], ["Ga", 0.4996, 0.3299, 0.0537], ["Ga", 0.6657, 0.6645, 0.0555], ["Ga", 0.8369, 0.0018, 0.0547], ["Ga", 0.6675, 0.1665, 0.055], ["Ga", 0.8356, 0.5016, 0.0554], ["Ga", 0.0009, 0.8335, 0.0559], ["Ga", 0.0005, 0.3359, 0.0543], ["N", 0.0, 0.5, 0.0686], ["N", 0.1667, 0.8333, 0.0686], ["N", 0.0, 0.0, 0.0686], ["N", 0.1667, 0.3333, 0.0686], ["N", 0.3333, 0.6667, 0.0686], ["N", 0.3333, 0.1667, 0.0686], ["N", 0.5, 0.5, 0.0686], ["N", 0.6667, 0.8333, 0.0686], ["N", 0.5, 0.0, 0.0686], ["N", 0.6667, 0.3333, 0.0686], ["N", 0.8333, 0.6667, 0.0686], ["N", 0.8333, 0.1667, 0.0686], ["Ga", 0.0, 0.5, 0.1102], ["Ga", 0.1667, 0.8333, 0.1102], ["Ga", 0.0, 0.0, 0.1102], ["Ga", 0.1667, 0.3333, 0.1102], ["Ga", 0.3333, 0.6667, 0.1102], ["Ga", 0.3333, 0.1667, 0.1102], ["Ga", 0.5, 0.5, 0.1102], ["Ga", 0.6667, 0.8333, 0.1102], ["Ga", 0.5, 0.0, 0.1102], ["Ga", 0.6667, 0.3333, 0.1102], ["Ga", 0.8333, 0.6667, 0.1102], ["Ga", 0.8333, 0.1667, 0.1102], ["N", 0.1667, 0.6667, 0.1237], ["N", 0.3333, 1.0, 0.1237], ["N", 0.1667, 0.1667, 0.1237], ["N", 0.3333, 0.5, 0.1237], ["N", 0.5, 0.8333, 0.1237], ["N", 0.5, 0.3333, 0.1237], ["N", 0.6667, 0.6667, 0.1237], ["N", 0.8333, 1.0, 0.1237], ["N", 0.6667, 0.1667, 0.1237], ["N", 0.8333, 0.5, 0.1237], ["N", 0.0, 0.8333, 0.1237], ["N", 1.0, 0.3333, 0.1237], ["Ga", 0.1667, 0.6667, 0.1652], ["Ga", 0.3333, 1.0, 0.1652], ["Ga", 0.1667, 0.1667, 0.1652], ["Ga", 0.3333, 0.5, 0.1652], ["Ga", 0.5, 0.8333, 0.1652], ["Ga", 0.5, 0.3333, 0.1652], ["Ga", 0.6667, 0.6667, 0.1652], ["Ga", 0.8333, 1.0, 0.1652], ["Ga", 0.6667, 0.1667, 0.1652], ["Ga", 0.8333, 0.5, 0.1652], ["Ga", 0.0, 0.8333, 0.1652], ["Ga", 1.0, 0.3333, 0.1652], ["N", 0.0, 0.5, 0.1788], ["N", 0.1667, 0.8333, 0.1788], ["N", 0.0, 0.0, 0.1788], ["N", 0.1667, 0.3333, 0.1788], ["N", 0.3333, 0.6667, 0.1788], ["N", 0.3333, 0.1667, 0.1788], ["N", 0.5, 0.5, 0.1788], ["N", 0.6667, 0.8333, 0.1788], ["N", 0.5, 0.0, 0.1788], ["N", 0.6667, 0.3333, 0.1788], ["N", 0.8333, 0.6667, 0.1788], ["N", 0.8333, 0.1667, 0.1788], ["Ga", 0.0, 0.5, 0.2203], ["Ga", 0.1667, 0.8333, 0.2203], ["Ga", 0.0, 0.0, 0.2203], ["Ga", 0.1667, 0.3333, 0.2203], ["Ga", 0.3333, 0.6667, 0.2203], ["Ga", 0.3333, 0.1667, 0.2203], ["Ga", 0.5, 0.5, 0.2203], ["Ga", 0.6667, 0.8333, 0.2203], ["Ga", 0.5, 0.0, 0.2203], ["Ga", 0.6667, 0.3333, 0.2203], ["Ga", 0.8333, 0.6667, 0.2203], ["Ga", 0.8333, 0.1667, 0.2203], ["N", 0.1667, 0.6667, 0.2339], ["N", 0.3333, 1.0, 0.2339], ["N", 0.1667, 0.1667, 0.2339], ["N", 0.3333, 0.5, 0.2339], ["N", 0.5, 0.8333, 0.2339], ["N", 0.5, 0.3333, 0.2339], ["N", 0.6667, 0.6667, 0.2339], ["N", 0.8333, 1.0, 0.2339], ["N", 0.6667, 0.1667, 0.2339], ["N", 0.8333, 0.5, 0.2339], ["N", 0.0, 0.8333, 0.2339], ["N", 1.0, 0.3333, 0.2339], ["H", 0.3333, 1.0, 0.2555], ["H", 0.1667, 0.1667, 0.2555], ["H", 0.3333, 0.5, 0.2555], ["H", 0.5, 0.8333, 0.2555], ["H", 0.6667, 0.6667, 0.2555], ["H", 0.6667, 0.1667, 0.2555], ["H", 0.8333, 0.5, 0.2555], ["H", 0.0, 0.8333, 0.2555], ["H", 1.0, 0.3333, 0.2555], ["Si", 0.5027, 0.3587, 0.9404], ["Si", 0.9325, 0.0897, 0.8307], ["O", 0.4297, 0.396, 0.7585], ["O", 0.9331, 0.7837, 0.7215], ["O", 0.212, 0.0686, 0.8581], ["O", 0.2862, 0.1357, 0.7342], ["O", 0.6029, 0.729, 0.8279], ["O", 0.9308, 0.1529, 0.7611], ["O", 0.3713, 0.7743, 0.909], ["O", 0.7324, 0.5368, 0.7183], ["Si", 0.2402, 0.7879, 0.8968], ["Si", 0.6677, 0.8687, 0.8489], ["O", 0.9141, 0.9043, 0.9211], ["Si", 0.3929, 0.4343, 0.8908], ["O", 0.0609, 0.4175, 0.7618], ["O", 0.4406, 0.0335, 0.7157], ["Si", 0.7618, 0.8272, 0.9056], ["O", 0.385, 0.6412, 0.9632], ["O", 0.0089, 0.6908, 0.6773], ["O", 0.6555, 0.8871, 0.9144], ["O", 0.9859, 0.231, 0.812], ["Si", 0.4657, 0.9396, 0.7402], ["O", 0.1885, 0.8822, 0.9149], ["N", 0.5442, 0.8943, 0.8644], ["O", 0.8038, 0.6278, 0.8164], ["O", 0.6936, 0.7661, 0.7191], ["O", 0.0113, 0.1329, 0.8616], ["Si", 0.5196, 0.7049, 0.6454], ["O", 0.9907, 0.7141, 0.7755], ["O", 0.0661, 0.6092, 0.9591], ["O", 0.8283, 0.3693, 0.973], ["Si", 0.3718, 0.6907, 0.6986], ["O", 0.1983, 0.8136, 0.6325], ["O", 0.7455, 0.6741, 0.7646], ["O", 0.2696, 0.3219, 0.8713], ["N", 0.5263, 0.7421, 0.6787], ["O", 0.4136, 0.8059, 0.8152], ["Si", 0.5261, 0.8971, 0.9001], ["O", 0.0189, 0.5937, 0.7284], ["N", 0.4916, 0.8252, 0.722], ["O", 0.7745, 0.4554, 0.7688], ["Si", 0.3346, 0.8263, 0.6471], ["O", 0.8824, 0.5867, 0.9196], ["O", 0.3227, 0.5664, 0.8361], ["O", 0.3199, 0.2977, 0.6647], ["O", 0.0055, 0.5247, 0.6333], ["Si", 0.1744, 0.9137, 0.8487], ["O", 0.2542, 0.0497, 0.6807], ["O", 0.8576, 0.1581, 0.9606], ["Si", 0.4742, 0.5724, 0.8365], ["O", 0.7766, 0.9427, 0.6761], ["O", 0.959, 0.3904, 0.925], ["O", 0.6569, 0.801, 0.628], ["Si", 0.3046, 0.4306, 0.6553], ["O", 0.5075, 0.0005, 0.9624], ["O", 0.1825, 0.8605, 0.7194], ["O", 0.05, 0.1127, 0.6724], ["O", 0.259, 0.6033, 0.7253], ["Si", 0.3638, 0.4376, 0.7844], ["Si", 0.098, 0.502, 0.7313], ["Si", 0.4672, 0.0506, 0.7872], ["O", 0.421, 0.4207, 0.9604], ["O", 0.4822, 0.048, 0.8221], ["Si", 0.3167, 0.4891, 0.949], ["O", 0.1885, 0.0839, 0.6286], ["O", 0.5575, 0.2894, 0.7343], ["N", 0.1519, 0.9972, 0.9701], ["Si", 0.8271, 0.6129, 0.7829], ["O", 0.692, 0.6681, 0.9188], ["N", 0.5992, 0.0652, 0.7643], ["Si", 0.878, 0.3339, 0.6914], ["O", 0.8199, 0.6099, 0.6354], ["O", 0.6595, 0.4605, 0.9511], ["O", 0.0295, 0.3889, 0.7054], ["O", 0.4344, 0.1784, 0.7822], ["O", 0.5038, 0.0302, 0.9073], ["O", 0.3611, 0.5834, 0.7819], ["O", 0.7635, 0.0168, 0.8326], ["Si", 0.8952, 0.0852, 0.6633], ["Si", 0.9192, 0.5701, 0.6542], ["O", 0.6937, 0.2278, 0.9308], ["O", 0.4743, 0.3674, 0.9076], ["Si", 0.01, 0.5567, 0.927], ["Si", 0.4205, 0.2466, 0.7528], ["Si", 0.43, 0.9071, 0.8418], ["O", 0.2037, 0.3086, 0.7842], ["O", 0.4617, 0.5338, 0.6362], ["Si", 0.5366, 0.1085, 0.9374], ["O", 0.8312, 0.4283, 0.6738], ["N", 0.3437, 0.9042, 0.7678], ["Si", 0.0469, 0.2809, 0.7796], ["O", 0.456, 0.4562, 0.8131], ["O", 0.7865, 0.3099, 0.7226], ["Ti", 0.1698, 0.7912, 0.7864], ["O", 0.115, 0.6287, 0.9005], ["O", 0.0148, 0.8019, 0.8586], ["N", 0.7707, 0.829, 0.8696], ["O", 0.3327, 0.4937, 0.915], ["Si", 0.772, 0.6928, 0.7306], ["O", 0.2991, 0.5252, 0.6795], ["O", 0.3754, 0.7077, 0.6312], ["O", 0.1617, 0.6336, 0.8016], ["Si", 0.717, 0.4062, 0.7364], ["Si", 0.0353, 0.7291, 0.7107], ["Ti", 0.8681, 0.7862, 0.8394], ["Si", 0.2904, 0.022, 0.7124], ["Si", 0.8409, 0.2808, 0.9462], ["O", 0.1594, 0.1273, 0.909], ["Si", 0.7771, 0.6138, 0.9382], ["O", 0.8503, 0.7143, 0.9647], ["O", 0.1827, 0.3756, 0.632], ["O", 0.4704, 0.9719, 0.6361], ["Si", 0.1993, 0.1339, 0.662], ["Ti", 0.7719, 0.1425, 0.7461], ["O", 0.1867, 0.9076, 0.8147], ["Si", 0.1572, 0.1587, 0.8752], ["O", 0.8564, 0.2064, 0.6715], ["O", 0.4561, 0.1968, 0.9475], ["N", 0.2837, 0.8612, 0.8627], ["O", 0.9455, 0.9526, 0.8203], ["Si", 0.6479, 0.8648, 0.7021], ["O", 0.7359, 0.028, 0.719], ["O", 0.5033, 0.5477, 0.8689], ["O", 0.3025, 0.7707, 0.679], ["Si", 0.309, 0.6441, 0.8079], ["O", 0.1698, 0.3762, 0.9623], ["O", 0.91, 0.0954, 0.6278], ["Ti", 0.0993, 0.969, 0.93]]}, "definitions": "The barrier for holes is the channel's valence edge less the insulator's, and that for electrons is the insulator's conduction edge less the channel's. By our own rule, the glass's valence edge passes over one filled level for every 20 anions, which in oxides usually puts it 0.2 to 0.7 eV under the highest, and with nitrogen can put it further. Its conduction edge passes over up to as many empty levels that are spread over fewer than ten atoms.", "run_times": ["r²SCAN and HSE06 on the channel's crystal (4 atoms): 11 s on 16 vCPUs (Intel Xeon).", "melt, quench and vibrations of the glass with PET-MAD, 6 runs (116 atoms): 2,760 to 3,113 s each on 4 vCPUs (AMD EPYC).", "r²SCAN relaxation of the glass in the DFT code, 6 runs (116 atoms): 142 to 260 s each on 16 vCPUs (AMD EPYC).", "levels of the glass in the DFT code, once with HSE06 and twice with dielectric-dependent PBE0, 6 runs (116 atoms): 180 to 379 s each on 16 vCPUs (AMD EPYC, Intel Xeon).", "melt and quench of the insulator on the channel with PET-MAD, 10 runs (296 atoms): 544 to 1,704 s each on 16 vCPUs (AMD EPYC, Intel Xeon).", "r²SCAN relaxation of the stack in the DFT code, 10 runs (386 atoms): 368 to 1,121 s each on 16 vCPUs (AMD EPYC, Intel Xeon)."]}